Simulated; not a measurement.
{"formula": "ZnIn2S4", "space_group": "Fd-3m", "property": "refractive index and optical absorption", "method": {"name": "r²SCAN by independent particles, moved to HSE06's gap, without excitons, local fields, phonons or spin–orbit coupling", "program": "dft", "known_error": "In our tests on 54 crystals with direct gaps over 1.2 eV, it missed the refractive index measured below the gap by 3% on average, while Abbe numbers were about a quarter too high, and absorption near the edge was often only half the measured."}, "notes": ["The onsets share the error of HSE06's gap. In our tests on 150 semiconductors to which it gave 1 to 4 eV, HSE06 missed the measured gap by 0.3 eV on average, and was up to about 1 eV too narrow in ionic ones.", "The remaining notes are on the crystal's structure and ground state.", "The gap in r²SCAN is typically 20 to 30% too narrow, by our tests."], "caution": "Some of these results are doubtful; see the notes after them.", "structure": {"origin_choice": 2, "cell": {"a": 10.641}, "sites": [["Zn", "8a", 0.125, 0.125, 0.125], ["In", "16d", 0.5, 0.5, 0.5], ["S", "32e", 0.2541, 0.2541, 0.2541]], "relaxed_in": "r²SCAN", "starting_structure": "a calculated one from the Materials Project"}, "values": {"refractive_index_at_long_wavelengths": 2.51, "electronic_permittivity": 6.32, "refractive_index_at_589_nm": 2.67, "abbe_number": null, "onset_of_direct_absorption_at_1_per_μm_eV": 2.75, "onset_above_band_gap_eV": 0.39, "onset_of_direct_absorption_at_10_per_μm_eV": 3.84, "direct_absorption_at_589_nm_per_μm": 0, "efficiency_of_an_ideal_solar_cell_0.5_μm_thick_by_direct_absorption_percent": 7.3}, "measured": ["Measured on ZnIn2S4 (layered): electronic permittivity 6 (in the basal plane, 300 K, infrared).", "Measured on ZnIn2S4 (phase not stated): electronic permittivity 6 (in the basal plane, 300 K, uniaxial (non-spinel) modification, infrared).", "Measured on ZnIn2S4 (R3m): refractive index 2.5 (single crystal, at 480 nm, interference fringes at 10 micrometre wavelength)."], "ground_state": {"method": "r²SCAN", "program": "dft", "energy_above_hull_meV_per_atom": 0, "magnetic_order": "none"}, "notes_on_the_results": {"notes": ["Every transition is moved up by 0.49 eV, which makes the least direct gap 2.48 eV, as in HSE06. The band gap in HSE06 is 2.36 eV, and without phonons nothing is absorbed between the two.", "The transition across r²SCAN's least direct gap, at Γ, is forbidden or nearly so: its Kane energy 2|p|²/m is under 0.01 eV. The first transition at that point whose mean Kane energy is 1 eV or more lies 0.27 eV higher.", "Up to 9 eV, the mean ε₂, smoothed, has peaks of 13 at 5.4 eV and 10 at 7.0 eV.", "The index rises by 0.1526 from 656 to 486 nm, for an Abbe number of 10.9, which doesn't count, since the crystal absorbs at or near those wavelengths.", "Sunlight (AM1.5G) offers 8.0 mA/cm² above the band gap of 2.36 eV, of which a film 500 nm thick on a mirror, with no reflection at its front, absorbs 3.9. With only the radiative loss of a perfect absorber with that gap, a film's efficiency would be 7.3%."]}, "run_times": {"this_property": ["HSE06 single point with band energies (14 atoms, 3×3×3 k-mesh, bands at 1 k-point): 17 s on 16 vCPUs (AMD EPYC).", "r²SCAN single point with independent-particle optics, 2 runs (14 atoms, 4×4×4 k-mesh): 5 s (1 k-point for the optics, 24 empty bands) and 38 s (58 empty bands) on 4 vCPUs (AMD EPYC).", "Together these used 7.4 vCPU-minutes."]}}